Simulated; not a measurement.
{"formula": "Pt5Sn", "space_group": "R32", "property": "relaxed structure and formation energy", "method": {"name": "r²SCAN", "program": "our DFT code", "known_error": "On alloys and other crystals with few anions or none in our tests, it missed measured formation enthalpies by 0.05 eV per atom and volumes by 1.5% on average. Its competing phases and elements may have used any of our builds. Put on one zero, their energies agreed within 0.13 meV per atom in nine of ten, but about one magnetic run in fifty ended in another state."}, "notes": ["A learned potential took the relaxation's first steps, and DFT finished it. No distortion of lower symmetry was looked for, except any that an order of spins or orbitals brings, so the crystal may be unstable against one.", "The values with spin–orbit coupling rest on a further run, with no atom moved. All the others leave it out. In our tests on six compounds, our DFT code and VASP differed by 0.01 eV per atom on average in the coupling's effect on the formation energy.", "The hull is built from a list of measured and predicted phases of these elements, in the same method. Most of those were relaxed by a learned potential and then loosely by DFT, which in a few left the potential's cell as it was.", "In our tests the cohesive energies of 22 transition metals missed by 0.4 eV per atom on average, and a compound carries its elements' errors in proportion.", "The states at the Fermi level are averaged over about 0.1 eV.", "A label such as Pt1 counts that element's sites, in the structure's order.", "The formation energy is relative to fcc Pt and grey Sn.", "r²SCAN puts grey tin, the reference for Sn, about 0.1 eV per atom too far below white tin, the metal (against the real difference in Mehl et al., arXiv:2010.07168). So a metal's formation energy can be about 0.1 eV too high for each Sn atom, as our fit to measured intermetallics also finds, with a wide scatter. That changes its energy above the hull only where elemental Sn is a competing phase."], "values": {"formation_energy_eV_per_atom": -0.193, "energy_above_hull_meV_per_atom": 69, "cohesive_energy_eV_per_atom": 5.47, "band_gap_eV": 0.0, "states_at_fermi_level_per_eV_per_atom": 0.69, "unenhanced_sommerfeld_coefficient_mJ_per_K2_per_mol_of_atoms": 1.62, "density_g_per_cm3": 18.91, "volume_Å3_per_atom": 16.01, "magnetic_order": "none", "formation_energy_with_spin_orbit_eV_per_atom": -0.165, "band_gap_with_spin_orbit_eV": 0.0, "states_at_fermi_level_with_spin_orbit_per_eV_per_atom": 0.68, "dimensions_of_bonding": 3, "is_polar": false, "nearest_neighbours_Å": {"Pt–Pt": 2.77, "Pt–Sn": 2.79}, "neighbours": {"Pt1": "3 Sn at 2.79 Å and 9 Pt (3 at 2.79, 3 at 2.86 and 3 at 2.87 Å) [anticuboctahedron]", "Pt2": "10 Pt at 2.77 to 2.87 Å and 2 Sn at 2.87 Å [anticuboctahedron]", "Sn": "12 Pt (6 at 2.79 and 6 at 2.87 Å) [anticuboctahedron]"}, "lowest_mixture_of_other_formulas": [{"formula": "Pt3Sn", "space_group": "Pm-3m", "share_of_atoms": 0.667, "formation_energy_eV_per_atom": -0.393, "structure_is_from": "the Materials Project"}, {"formula": "Pt", "share_of_atoms": 0.333}], "energy_above_that_mixture_meV_per_atom": 69}, "structure": {"cell": {"a": 4.839, "c": 14.212}, "sites": [["Pt", "6c", 0, 0, 0.1674], ["Pt", "9d", 0.6695, 0, 0], ["Sn", "3b", 0, 0, 0.5]], "relaxed_in": "r²SCAN", "before_relaxation": {"source": "a calculated one from the Alexandria database", "space_group": "R32", "cell": {"a": 4.879, "c": 14.327}, "sites": [["Pt", "6c", 0, 0, 0.1672], ["Pt", "9d", 0.6695, 0, 0], ["Sn", "3b", 0, 0, 0.5]]}}, "notes_on_the_results": {"notes": ["Another structure of this formula, one from Alexandria in space group Cmmm, lies 40 meV per atom below the crystal. That structure has a formation energy of −0.234 eV per atom and 16.0 Å³ per atom, and is listed with 6 atoms in its primitive cell. On its own mesh of k-points, that structure's gap is zero in r²SCAN.", "No lower state came from starting with parallel or opposed spins."]}, "run_times": {"relaxation_and_ground_state": ["The learned potential PET-MAD, first guess at the structure, which DFT may not use (6 atoms): 7 s on 4 vCPUs (AMD EPYC).", "Our DFT code, r²SCAN single point, 9 runs: from 10 s (6 atoms, 100 k-points, spin-polarised) to 46 s (6 atoms, 432 k-points, spin-polarised, light settings) on 4 vCPUs (Intel Xeon), summing to 3.5 min.", "Our DFT code, r²SCAN single point, 3 runs (12 atoms, spin-polarised, light settings): from 18 s (216 k-points) to 36 s (256 k-points) on 16 vCPUs (Intel Xeon), summing to 90 s.", "Our DFT code, r²SCAN relaxation (6 atoms, 432 k-points, 5 steps): 18 s on 4 vCPUs (Intel Xeon).", "Our DFT code, r²SCAN single point with band energies (6 atoms, 448 k-points, bands at 278 k-points): 79 s on 4 vCPUs (Intel Xeon).", "Our DFT code, r²SCAN single point with density of states (6 atoms, 200 k-points, 1,600-point k-mesh for the density of states): 35 s on 4 vCPUs (Intel Xeon).", "Our DFT code, r²SCAN+SOC single point with density of states (6 atoms, 200 k-points, 1,600-point k-mesh for the density of states): 20 s on 16 vCPUs (Intel Xeon).", "Together these used 52 vCPU-minutes."]}}